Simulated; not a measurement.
{"formula": "BaTiO3", "space_group": "P4mm", "property": "point defect", "of": {"defect": "As on O's site", "site": ["O", "1b", 0.5, 0.5, 0.0391]}, "method": {"name": "HSE06 supercell at one k-point, with the atoms relaxed from where r²SCAN left them after a search in PBEsol, and corrected for its size, with r²SCAN's changes of energy in a larger supercell of 130 atoms", "program": "VASP 6.6.1, with our DFT code for the band gap and the permittivities, and pydefect 0.10.1 for the correction", "known_error": "This sort of defect wasn't checked systematically, but donors' levels deeper than 0.1 eV were 0.3 eV from measured ones on average, and anion vacancies' 0.5 eV; those tests had no larger supercell and no relaxation in the hybrid. This method failed a later check on impurities of many sorts, though it would have passed without the cases in Ge. It missed 11 of 52 measured levels, and we allowed at most a fifth. With each missed one put at a band edge, it was off by 17% of the gap on average, and a guess of mid-gap by 24%. That leaves out 54 more, which it hadn't settled or hadn't been run for. Of the 33 in hosts other than Ge it missed 2, and was off by 9%, against that guess's 24%."}, "notes": ["In such a compound of Ti, HSE06's gap may be too wide as well as too narrow, and the levels' depths err with it.", "The remaining notes are on the crystal's structure and ground state.", "The gap in r²SCAN is typically 20 to 30% too narrow, by our tests."], "caution": "Some of these results are doubtful; see the notes after them.", "values": {"host_band_gap_eV": 3.35, "stable_charges": [3, 1, -1], "further_charges_may_be_stable": true, "transition_levels": [{"charges": "+3/+1", "above_valence_band_eV": 2.41, "below_conduction_band_eV": 0.94}, {"charges": "+1/-1", "above_valence_band_eV": 2.43, "below_conduction_band_eV": 0.92}]}, "structure": {"cell": {"a": 3.972, "c": 4.113}, "sites": [["Ba", "1a", 0, 0, 0], ["Ti", "1b", 0.5, 0.5, 0.4819], ["O", "1b", 0.5, 0.5, 0.0391], ["O", "2c", 0.5, 0, 0.5222]], "relaxed_in": "r²SCAN", "starting_structure": "a measured one from the Crystallography Open Database"}, "ground_state": {"method": "r²SCAN", "program": "our DFT code", "energy_above_hull_meV_per_atom": 0, "magnetic_order": "none"}, "notes_on_the_results": {"notes": ["By its imaginary polar vibration the perfect crystal would distort at 0 K, and these numbers are for the undistorted form.", "Charges from +3 to −1 were calculated, in a supercell of 60 atoms whose images lie 9.8 Å apart. There, at one mean-value k-point, away from Γ, VASP relaxed 44 defect structures with PBEsol, and then, with r²SCAN, the best at each charge that the defect held. A relaxation stops, often at its first step in the second functional, once it is predicted to gain under 4 meV more in the first or 8 meV in the second, and that gain is counted. One that runs out of steps may have up to 50 meV left. The size correction (after Kumagai and Oba) uses a static permittivity taken as 21 to over 200 by axis. In our DFT code's perturbation theory with r²SCAN a polar vibration is imaginary, at 129i cm⁻¹, so the crystal has no static permittivity of its own, and that vibration is taken as real and very soft. Each of two sites of O had its own search through the charges. The numbers here are for the site O1, on which the defect costs least in r²SCAN, to within 0.05 eV, at a charge of 0.", "VASP then relaxed the perfect cell and five of the defect's structures in HSE06, on the same lattice. The perfect cell's atoms moved by up to 0.02 Å, which gained 0.09 eV, and the defect's structures were given the same moves beforehand. The valence-band top is the perfect cell's highest level, moved by r²SCAN's step from its k-point to the true top. The gap of 3.35 eV is HSE06's by our DFT code on r²SCAN's structure, plus the 0.04 eV by which relaxing widened it at the cell's k-point.", "With r²SCAN, VASP also relaxed the states that are stable or nearly so in a larger supercell, of 130 atoms whose images lie 12.6 Å apart, and corrected them likewise. That changed their energies by −0.22 eV at +3, −0.13 eV at +2, −0.12 eV at +1, +0.03 eV at 0 and 0.00 eV at −1. HSE06 wasn't run in that cell, and its energies at those charges are given the same changes. A still larger cell might move a level by up to as much again, either way.", "As the Fermi level rises through the gap, the defect's charge goes from +3 to +1, then −1. (+3/+1) lies 2.41 eV above the valence-band top and 0.94 eV below the conduction-band bottom. It takes more than one electron at once (negative U), and there the charge +2 lies 0.19 eV higher. (+1/−1) lies 2.43 eV above the valence-band top and 0.92 eV below the conduction-band bottom. It takes more than one electron at once, but there the charge 0 lies 0.04 eV higher, so near that a negative U isn't shown.", "Counting from the valence-band top, the study from r²SCAN's energies, in HSE06's gap of 3.31 eV on r²SCAN's structure, has (+3/+1) at 2.32 eV; (+1/0) at 2.32 eV; (0/−1) at 2.35 eV.", "At a charge of −1, it has 2 Ti at 2.23 to 2.34 Å and 4 Ba at 2.95 Å, where O had 2 Ti at 1.79 to 2.33 Å and 4 Ba at 2.82 Å. At a charge of +1, it has 1 O at 1.93 Å and 1 Ti at 2.31 Å, where O had 1 Ti at 1.79 Å, and one O atom has moved 0.7 Å towards the defect's site. At a charge of +3, it has 2 O at 1.83 Å, where O had 1 Ti at 1.79 Å (of which 1 Ti is now 2.25 Å away), and lies 0.9 Å off the site, and one Ti atom has moved 0.8 Å away from the defect's site.", "The defect's own relaxation in HSE06 gained 0.11 eV at +3, 0.07 eV at +2, 0.04 eV at +1, 0.09 eV at 0 and 0.05 eV at −1.", "The following capture's numbers are only for information, and aren't settled, since one of its two states isn't counted as stable. At a charge of −1 the defect can capture a hole from the valence-band top, which frees 2.39 eV. The atoms then move, by 1.8 amu^½ Å in mass-weighted distance, and give 0.84 eV to phonons, so the emission peaks at 1.54 eV. Of that relaxation, 0.35 eV is the correction for the cell's size, mostly for the ions' polarisation beyond it. The motion and its forces are only those within the cell. By the forces that set off that motion, the phonons' mean energy is 59 meV, and so the Huang–Rhys factor is 14. That makes the band 0.53 eV wide at half its height in the cold, and 0.58 eV at 300 K. The two states' parabolas cross 0.70 eV up, which is the classical barrier to capture without light. Any error in HSE06's gap passes into these energies. This capture is at the level (0/−1), 2.39 eV above the valence-band top and 0.96 eV below the conduction-band bottom. That isn't among the levels above, since the state at a charge of 0 misses being stable by 0.04 eV where it comes nearest. In that state, with one unpaired electron and 52% of the atoms' spin on one As, it has 2 Ti at 2.33 to 2.38 Å and 4 Ba at 2.93 to 2.99 Å, where O had 2 Ti at 1.79 to 2.33 Å and 4 Ba at 2.82 Å.", "The levels on the other site are only for information, and are from r²SCAN's energies in the first supercell, counted from HSE06's valence-band top. On O2 it costs 0.07 eV more in mid-gap, and has (+3/+1) at 2.23 eV; (+1/0) at 2.40 eV; (0/−1) at 2.52 eV.", "No charge more positive than +3 was calculated, though it may reach one, so a level may be missing. Only the nearest neighbours are listed, so longer bonds may be left out. An element's sites are numbered in the order in which the structure lists them.", "In r²SCAN another spin lay about as low at a charge of +1. The hybrid wasn't run with that spin, so such a charge may be more stable than it seems here.", "Another form of this crystal is 2 meV per atom lower, so this one may be unstable to a distortion that this supercell can't hold.", "The functionals r²SCAN, HSE06 and DD-RSH-CAM agree that this defect can turn positive (a donor level) or negative (an acceptor level), but not on its charges: in r²SCAN it is stable at a charge of +3, +1, 0 and −1; in HSE06 and DD-RSH-CAM at +3, +1 and −1. A level counts here however deep it is, and needn't dope the crystal. Further charges may be stable in each. Of the levels that can be compared, (+3/+1) differs most: r²SCAN, HSE06 and DD-RSH-CAM put it 70%, 72% and 68% of the way up their gaps, and differ by 4% of the gap. These results aren't independent: each hybrid starts from r²SCAN's structures and spins and tries no other charge, and r²SCAN takes HSE06's band edges."]}, "run_times": {"this_property": ["Our DFT code, r²SCAN single point (5 atoms, 128 k-points): 5 s on 4 vCPUs (AMD EPYC).", "Our DFT code, HSE06 single point (5 atoms, 128 k-points): 11 s on 16 vCPUs (AMD EPYC).", "Our DFT code, r²SCAN single point with band energies (5 atoms, 250 k-points, bands at 4 k-points): 5 s on 4 vCPUs (AMD EPYC).", "Our DFT code, r²SCAN DFPT Γ-point phonons, permittivity and Born charges with their ground state (5 atoms, 250 k-points, further k-points of its own for the field's response): 31 s on 4 vCPUs (Intel Xeon).", "pydefect, finite-size charge corrections, 56 runs: 2 to 5 s each on 4 vCPUs, summing to 3.0 min.", "Its runs, timed or not, include those on the perfect crystal, and the semilocal search for the defect's structures."]}}